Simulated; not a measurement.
{"formula": "Pb4PuTe5", "space_group": "I4/mmm", "property": "relaxed structure and formation energy", "method": {"name": "r²SCAN+rVV10", "program": "dft", "known_error": "On compounds of Pa to Cm in our tests, with or without rVV10, it missed over 50 measured formation enthalpies by 0.07 to 0.08 eV per atom and 147 volumes by 2.2% on average."}, "notes": ["A learned potential took the relaxation's first steps, and DFT finished it. No distortion of lower symmetry was looked for, except any that an order of spins or orbitals brings, so the crystal may be unstable against one.", "The values with spin–orbit coupling rest on a further run, with no atom moved and the spins started along c. All the others leave it out. With Pa to Cm we haven't tested the coupling's effect on the formation energy against measurement, and it can differ much between functionals and between programs.", "The hull is built from a list of measured and predicted phases of these elements, in the same method. Most of those were relaxed by a learned potential and then loosely by DFT, which in a few left the potential's cell as it was.", "In our tests the cohesive energies of Th to Cm missed by up to 1 eV per atom.", "Without spin–orbit coupling, which lowers free atoms of Tl, Pb, Bi and Po, the cohesive energy is too high.", "The density takes Pu's mass number as 244.", "The states at the Fermi level are averaged over about 0.1 eV.", "A label such as Pb1 counts that element's sites, in the structure's order.", "Our list of phases has no other structure of this formula, so none was compared.", "A partly filled 5f shell has several states in r²SCAN, and a calculation can end in one that is up to 0.1 eV per atom above the lowest, with another gap and another ranking of the magnetic orders. In our tests, r²SCAN's volumes for metals with moments on plutonium ran from 6% too small to 10% too large.", "The moments on plutonium are the spins alone, without the orbital moment, which opposes the spin and is usually as large or larger. The real moments on plutonium, and their order, may be quite different, and in many such metals they vanish. With five 5f electrons plutonium's real moment is about 1 μB at most, and with six it is zero, so a larger spin here doesn't mean a larger real moment.", "Plutonium has no stable isotope, so this crystal is radioactive.", "r²SCAN+rVV10 can give a metal moments that are too large, or that the real one lacks, and can choose the wrong order."], "caution": "Some of these results are doubtful; see the notes after them.", "values": {"formation_energy_eV_per_atom": -0.665, "energy_above_hull_meV_per_atom": 41, "cohesive_energy_eV_per_atom": 3.53, "band_gap_eV": 0.0, "states_at_fermi_level_per_eV_per_atom": 0.25, "unenhanced_sommerfeld_coefficient_mJ_per_K2_per_mol_of_atoms": 0.59, "density_g_per_cm3": 8.36, "volume_Å3_per_atom": 33.99, "magnetic_order": "ferromagnetic", "kind_of_order_is_decided_in_this_method": false, "net_moment_μB_per_formula_unit": 5.81, "formation_energy_with_spin_orbit_eV_per_atom": -0.579, "band_gap_with_spin_orbit_eV": 0.0, "states_at_fermi_level_with_spin_orbit_per_eV_per_atom": 0.72, "dimensions_of_bonding": 3, "is_polar": false, "nearest_neighbours_Å": {"Pb–Te": 3.22, "Pu–Te": 3.22}, "neighbours": {"Pb1": "6 Te (1 at 3.22, 4 at 3.24 and 1 at 3.29 Å) [PbTe₆ octahedron]", "Pb2": "6 Te (5 at 3.24 and 1 at 3.25 Å) [PbTe₆ octahedron]", "Pu": "6 Te (2 at 3.22 and 4 at 3.24 Å) [PuTe₆ octahedron]", "Te1": "4 Pu at 3.24 Å and 2 Pb at 3.24 Å", "Te2": "1 Pu at 3.22 Å and 5 Pb (4 at 3.24 and 1 at 3.29 Å)", "Te3": "6 Pb (1 at 3.22, 4 at 3.24 and 1 at 3.25 Å)"}, "lowest_mixture_of_other_formulas": [{"formula": "PbTe", "space_group": "Fm-3m", "share_of_atoms": 0.733, "formation_energy_eV_per_atom": -0.489, "structure_is_from": "the Materials Project"}, {"formula": "Pu3Te4", "space_group": "I-43d", "share_of_atoms": 0.233, "formation_energy_eV_per_atom": -1.486, "structure_is_by_analogy": true}, {"formula": "Pb", "share_of_atoms": 0.033}], "energy_above_that_mixture_meV_per_atom": 41}, "structure": {"cell": {"a": 4.577, "c": 32.452}, "sites": [["Pb", "4e", 0, 0, 0.2008], ["Pb", "4e", 0, 0, 0.4001], ["Pu", "2a", 0, 0, 0], ["Te", "2b", 0, 0, 0.5], ["Te", "4e", 0, 0, 0.0993], ["Te", "4e", 0, 0, 0.2999]], "relaxed_in": "r²SCAN+rVV10", "before_relaxation": {"source": "a calculated one from the Alexandria database", "space_group": "I4/mmm", "cell": {"a": 4.606, "c": 32.688}, "sites": [["Pb", "4e", 0, 0, 0.2004], ["Pb", "4e", 0, 0, 0.4005], ["Pu", "2a", 0, 0, 0], ["Te", "2b", 0, 0, 0.5], ["Te", "4e", 0, 0, 0.0985], ["Te", "4e", 0, 0, 0.2999]]}}, "notes_on_the_results": {"notes": ["Through its 6 Te, Pb1 shares edges with 12 Pb, and corners with 5 Pb (Pb–Te–Pb 179 to 180°) and 1 Pu. Through its 6 Te, Pb2 shares edges with 8 Pb and 4 Pu, and corners with 6 Pb (Pb–Te–Pb 179 to 180°). Through its 6 Te, Pu shares edges with 8 Pb and 4 Pu, and corners with 2 Pb and 4 Pu (Pu–Te–Pu 180°).", "The formation energy is relative to fcc Pb, distorted δ-Pu (not its usual form, antiferromagnetic in r²SCAN+rVV10, unlike the real metal) and trigonal Te.", "The magnetic order is undecided, since the states that were compared may fill their orbitals differently.", "It has no gap, as the valence and conduction bands overlap, by at least 0.61 eV. DFT can miss strong correlation in the 5f bands of plutonium, so the real states at the Fermi level may be quite different.", "With spin–orbit coupling it has no gap, as the valence and conduction bands, of both spins together, overlap by at least 0.40 eV. Without it there is none, as they overlap by at least 0.55 eV. The two overlaps come from different k-points, so a change in them needn't all be the coupling's. Spin–orbit coupling's change in the states at the Fermi level is so large that it may come from a sharp peak in the density of states, and is then unreliable."]}, "run_times": {"relaxation_and_ground_state": ["The learned potential PET-OMat, first guess at the structure, which DFT may not use (10 atoms): 12 s on 4 vCPUs (AMD EPYC).", "r²SCAN+rVV10 single point, 6 runs (10 atoms, spin-polarised): from 64 s (25 k-points) to 3.2 min (81 k-points, light settings) on 4 vCPUs (Intel Xeon), summing to 13 min.", "r²SCAN+rVV10 single point, 10 runs (spin-polarised): from 58 s (20 atoms, 72 k-points, light settings) to 30 min (20 atoms, 128 k-points) on 16 vCPUs (Intel Xeon), summing to 71 min.", "r²SCAN+rVV10 relaxation, 6 runs (spin-polarised): from 2.0 min (10 atoms, 128 k-points, 4 steps) to 28 min (20 atoms, 64 k-points, 4 steps) on 16 vCPUs (Intel Xeon), summing to 45 min.", "r²SCAN+rVV10 relaxation (20 atoms, 128 k-points, spin-polarised, 5 steps): 38 min on 32 vCPUs (Intel Xeon).", "r²SCAN+rVV10 single point with band energies, 9 runs (10 atoms, 256 k-points, spin-polarised): from 66 s (bands at 17 k-points) to 3.2 min (bands at 91 k-points) on 16 vCPUs (Intel Xeon), summing to 19 min.", "r²SCAN+rVV10 single point with density of states (10 atoms, 81 k-points, 648-point k-mesh for the density of states, spin-polarised): 72 s on 16 vCPUs (Intel Xeon).", "r²SCAN+rVV10+SOC single point with density of states (10 atoms, 81 k-points, 648-point k-mesh for the density of states): 6.5 min on 16 vCPUs (Intel Xeon).", "r²SCAN+rVV10+SOC single point with band energies (10 atoms, 81 k-points, bands at 16 k-points): 3.9 min on 16 vCPUs (AMD EPYC).", "Together these used 60 vCPU-hours."]}}